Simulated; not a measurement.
{"formula": "ZrGeO4", "space_group": "I4_1/a", "property": "doping limits", "method": {"name": "r²SCAN supercells of the charged native defects, at one k-point, corrected for their size, and set against HSE06's band edges", "program": "VASP 6.6.1, with our DFT code for the band edges and the permittivity, and pydefect 0.10.1 for the correction", "known_error": "Where two crystals' limits differed by 0.75 eV or more, the one with the lower value had reached the higher measured carrier density in 26 of 26 p-type pairs, mostly against three oxides, and 36 of 47 n-type ones, and in wide gaps the limits can be too hopeful by 0.7 eV or more."}, "notes": ["The limits are from vacancies of Zr, Ge and O; the vacancy of a whole GeO₄ ion; interstitial Zr, Ge and O; the antisites O on Zr, O on Ge, Zr on O, Ge on O and Ge on Zr. Net charges are in brackets, with any spin. With its electrons paired, each is taken at its usual charges, or, if it has none, at growing charges of both signs, up to one that is too great for it, and beyond 4 only as far as its ions' full charges lead. Unpaired electrons are tried where one of those states has a level for them. A listed state needn't be the defect's stable one anywhere in the gap, and at a high charge may include carriers that the host traps beside it. No molecular ion was calculated as an interstitial. The supercell has 96 atoms, and its images lie 9.7 Å apart. There, at one mean-value k-point, away from Γ, VASP relaxed 92 defect structures with PBEsol, and then, with r²SCAN, each defect's best at each charge that it held. A relaxation stops, often at its first step in the second functional, once it is predicted to gain under 4 meV more in the first or 8 meV in the second, and that gain is counted. One that runs out of steps may have up to 50 meV left. The size correction (after Kumagai and Oba) uses a static permittivity of 14.5 to 18.4 by axis.", "A limit is the Fermi level at which the first of these native defects costs nothing, and says nothing of whether a dopant dissolves or is shallow.", "Aligned by the mean electrostatic potential, HSE06's valence-band top lies 0.79 eV below r²SCAN's, and its conduction-band bottom 0.38 eV above r²SCAN's, whose gap is 4.60 eV with the supercell's settings. HSE06 can make a gap this wide too narrow, and both limits too hopeful. In our tests the limits were up to 0.7 eV too hopeful in main-group oxides and nitrides, and the gaps fell shortest in salts, while those of titanates and a tantalate were about right. The chemical potentials are bounded by the crystal's competing phases, calculated in our DFT code with r²SCAN at 0 K, and by O₂ at 1000 K and 1 bar, with free energies from CODATA and the NIST-JANAF tables. Any lower form of its own formula is ignored.", "The remaining notes are on the crystal's structure and ground state.", "The gap in r²SCAN is typically 20 to 30% too narrow, by our tests."], "values": {"host_band_gap_eV": 5.78, "p_type_limit_above_valence_band_eV": 1.25, "n_type_limit_below_conduction_band_eV": null, "growth_for_these_limits": "the best for each doping"}, "structure": {"origin_choice": 2, "cell": {"a": 4.872, "c": 10.595}, "sites": [["Zr", "4a", 0, 0.25, 0.125], ["Ge", "4b", 0, 0.25, 0.625], ["O", "16f", 0.172, 0.0166, 0.2935]], "relaxed_in": "r²SCAN", "starting_structure": "a measured one from the Crystallography Open Database"}, "ground_state": {"method": "r²SCAN", "program": "our DFT code", "energy_above_hull_meV_per_atom": 0, "magnetic_order": "none"}, "notes_on_the_results": {"notes": ["p-type limit: 1.25 eV, counted from the valence-band top into the gap. With the Fermi level there, the O vacancy (2+) costs nothing. This is in the growth that favours p-type doping most, with chemical potentials, counted from the elements at 0 K, of −9.15 eV for Zr, −3.25 eV for Ge and −1.10 eV for O, in equilibrium with O₂ gas at 1000 K and 1 bar and solid GeO₂ from the Materials Project.", "In that growth, with the Fermi level at the valence-band top, the formation energies, in the order in which the donors would pin it, are −2.49 eV for the O vacancy (2+), −4.80 eV for the GeO₄ vacancy (4+), −4.59 eV for interstitial Ge (4+), −3.48 eV for interstitial Zr (4+), −4.99 eV for Ge on O (6+), −5.33 eV for Zr on O (7+, spin 1/2), −3.77 eV for interstitial Zr (5+, spin 1/2), −3.29 eV for Ge on O (5+, spin 1/2), −3.49 eV for Zr on O (6+), −2.63 eV for Zr on O (5+, spin 1/2), −1.72 eV for Ge on O (4+), −0.49 eV for the GeO₄ vacancy (3+, spin 1/2), −0.17 eV for interstitial Ge (3+, spin 1/2), 1.36 eV for Zr on O (4+), 1.54 eV for Ge on O (3+, spin 1/2), 0.79 eV for the O vacancy (+, spin 1/2), 5.34 eV for O on Zr (4+, spin 1), 4.26 eV for Zr on O (3+, spin 1/2), 3.29 eV for interstitial Ge (2+), 4.10 eV for Ge on O (2+), 6.19 eV for O on Ge (2+, spin 1), 7.80 eV for Zr on O (2+, spin 1), 6.81 eV for O on Ge (+, spin 3/2), 7.94 eV for Ge on O (+, spin 1/2) and 11.65 eV for Zr on O (+, spin 1/2). For O on Zr (2+) there is only a rough estimate from PBEsol, by which it would pin the Fermi level later. Around the O vacancy (2+), its nearest Ge (at first 1.77 Å away) moves about 0.75 Å outwards, and its nearest Zr (at first 2.14 Å away) moves about 0.15 Å outwards.", "n-type limit: not settled, since the atoms didn't settle around one form of O on Zr (6−), which might pin first. The structures that did settle put it at 1.02 eV or more, counted from the conduction-band bottom into the gap. With the Fermi level at that value, the Ge vacancy (4−) costs nothing. This is with chemical potentials, counted from the elements at 0 K, of −5.63 eV for Zr, 0.00 eV for Ge and −2.79 eV for O, in equilibrium with elemental Ge and solid Zr₃GeO₈ from the Materials Project.", "In that growth, with the Fermi level at the conduction-band bottom, the formation energies, in the order in which the acceptors would pin it, are −4.08 eV for the Ge vacancy (4−), −4.04 eV for the Zr vacancy (4−), −1.35 eV for Ge on Zr (2−), −0.76 eV for interstitial O (2−), −0.44 eV for the Ge vacancy (3−, spin 1/2), 0.07 eV for O on Ge (4−), 0.89 eV for O on Zr (4−), 1.55 eV for O on Zr (6−), 0.96 eV for the Zr vacancy (3−, spin 1/2), 1.87 eV for O on Zr (5−, spin 1/2), 0.95 eV for Ge on Zr (−, spin 1/2), 3.01 eV for O on Ge (3−, spin 1/2), 4.74 eV for Ge on O (4−), 3.77 eV for O on Zr (3−, spin 1/2), 7.44 eV for Zr on O (4−), 4.23 eV for Ge on O (2−), 7.66 eV for Zr on O (3−, spin 1/2), 2.80 eV for interstitial O (−, spin 1/2), 5.74 eV for O on Ge (2−), 6.84 eV for O on Zr (2−), 9.51 eV for Zr on O (2−), 5.50 eV for Ge on O (−, spin 1/2), 9.13 eV for O on Ge (−, spin 1/2), 10.59 eV for Zr on O (−, spin 1/2) and 10.99 eV for O on Zr (−, spin 1/2). Where a defect costs more at a greater charge, by these energies it never takes that charge with the Fermi level in the gap. Around the Ge vacancy (4−), its 4 nearest O (at first 1.77 Å away) move about 0.2 Å outwards.", "O on Ge (4+) and O on Ge (3+) are left out, since each doesn't hold that charge here, and takes electrons from the valence band or from distant atoms. O on Ge (6−), O on Ge (5−) and Ge on O (3−) are left out, since each doesn't hold that charge here, and gives electrons to the conduction band or to distant atoms. Whether a defect holds a charge was tested only in PBEsol or r²SCAN, so a state that is left out might be held with the Fermi level between r²SCAN's band edge and HSE06's. One of the runs for O on Zr (4+, spin 1) gave no usable energy, so a cheaper form may have been missed. A hole or an electron in a wide orbital that is made of a band's own states is taken to move with that band's edge from r²SCAN to HSE06. The formation energies above include that change, which is 0.79 eV for the Zr vacancy (3−, spin 1/2)."]}, "run_times": {"this_property": ["Our DFT code, r²SCAN single point (12 atoms, 75 k-points): 4 s on 4 vCPUs (Intel Xeon).", "Our DFT code, HSE06 single point with band energies (12 atoms, 4×4×4 k-mesh, bands at 4 k-points): 38 s on 16 vCPUs (AMD EPYC).", "Our DFT code, r²SCAN single point with band energies (12 atoms, 147 k-points, bands at 4 k-points): 8 s on 4 vCPUs (AMD EPYC).", "Our DFT code, r²SCAN DFPT Γ-point phonons, permittivity and Born charges with their ground state (12 atoms, 75 k-points, further k-points of its own for the field's response): 14 s on 16 vCPUs (AMD EPYC).", "pydefect, finite-size charge corrections, 146 runs: 2 to 4 s each on 4 vCPUs, summing to 5.5 min.", "Its runs, timed or not, include those on the perfect crystal, and any on an element, but not those behind its hull of competing phases."]}}